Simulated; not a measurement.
{"formula": "PbB4O7", "space_group": "Pmn2_1", "property": "relaxed structure and ground state", "method": {"name": "PBE+D3", "program": "dft", "in_general": "The crystal is relaxed with density functional theory in a plane-wave PAW code, using PBE+D3, with spin. That is PBE, a GGA functional, with the D3(BJ) correction for dispersion forces. DFT starts from a learned potential's guess (PET-MAD or PET-OMat) where that lies near the starting structure, and from the starting structure too where the guess goes far. A few collinear magnetic orders are tried wherever a moment survives, and the relaxation keeps the starting symmetry unless such an order lowers it. All this is at 0 K, for perfectly ordered crystals, without zero-point energy, spin–orbit coupling or a Hubbard U.", "caveats": ["Spin–orbit coupling, which is left out, may narrow this gap. In our tests on 186 insulators with lead, pooled over methods from PBE and r²SCAN to hybrids and G₀W₀, it took 0.3 eV off the gap in the median, and up to 1.4."]}, "values": {"volume_Å3_per_atom": 8.65, "density_g_per_cm3": 5.8, "formation_energy_eV_per_atom": -2.281, "band_gap_eV": 4.27, "least_direct_gap_eV": 4.92, "magnetic_order": "none"}, "structure": {"cell": {"a": 10.883, "b": 4.473, "c": 4.264}, "sites": [["Pb", "2a", 0, 0.1988, 0], ["B", "4b", 0.1221, 0.6743, 0.4977], ["B", "4b", 0.2486, 0.8236, 0.9709], ["O", "2a", 0, 0.7649, 0.3902], ["O", "4b", 0.1364, 0.7304, 0.8305], ["O", "4b", 0.1441, 0.3602, 0.4252], ["O", "4b", 0.2197, 0.8713, 0.3259]], "relaxed_in": "PBE+D3", "starting_structure": "a measured one from the Crystallography Open Database", "before_relaxation": {"space_group": "Pmn2_1", "cell": {"a": 10.86, "b": 4.463, "c": 4.251}, "sites": [["Pb", "2a", 0, 0.1984, 0], ["B", "4b", 0.1224, 0.675, 0.4932], ["B", "4b", 0.2479, 0.82, 0.9652], ["O", "2a", 0, 0.765, 0.3842], ["O", "4b", 0.1361, 0.73, 0.8252], ["O", "4b", 0.1448, 0.362, 0.4182], ["O", "4b", 0.2195, 0.872, 0.3182]]}}, "measured": ["Measured at 293 K: a = 10.860 Å, b = 4.463 Å and c = 4.251 Å (Corker and Glazer, Acta Crystallographica B, 1996; COD 2101476). The relaxed volume is 0.7% larger. In the measured cell, the relaxed fractional coordinates put every atom within 0.03 Å of its measured place."], "notes_on_the_results": {"notes": ["Relaxed PbB₄O₇: space group Pmn2_1, 24 atoms in the primitive cell, 8.65 Å³ per atom, 5.80 g/cm³", "Neighbours: Pb has 10 O at 2.50 to 3.03 Å [4 more O at 3.13 to 3.16 Å]. B1 and B2 have 4 O at 1.42 to 1.56 Å. O1 has 2 B at 1.46 Å (131° apart) and 1 Pb at 2.56 Å. O2 has 2 B at 1.42 and 1.45 Å (124° apart) and 2 Pb at 2.67 and 2.89 Å. O3 has 2 B at 1.44 and 1.46 Å (131° apart) and 2 Pb at 2.50 and 3.00 Å. O4 has 3 B (1 at 1.54 and 2 at 1.56 Å). The shortest Pb–B distance is 3.19 Å.", "Formation energy: −2.281 eV per atom, from fcc Pb (space group Fm-3m), α-rhombohedral B (space group R-3m) and O₂ molecules.", "Magnetism: no moments survive from a start with parallel spins.", "Band gap (PBE+D3): 4.27 eV, indirect, from the zone-boundary point k = (0, 0.5, 0) to Γ. The least direct gap is 4.92 eV, at Γ. Spin–orbit coupling, which is left out, may narrow this gap. In our tests on 186 insulators with lead, pooled over methods from PBE and r²SCAN to hybrids and G₀W₀, it took 0.3 eV off the gap in the median, and up to 1.4. Here k is in the reciprocal axes of the conventional cell."]}, "run_times": {"this_calculation": ["PBE+D3 single point, 2 runs (24 atoms): 22 s (196 k-points) and 44 s (60 k-points, spin-polarised) on 4 vCPUs.", "PBE+D3 relaxation (24 atoms, 60 k-points, 6 steps): 33 s on 4 vCPUs (AMD EPYC).", "PBE+D3 single point with band energies (24 atoms, 60 k-points, bands at 87 k-points): 11 s on 16 vCPUs (AMD EPYC).", "PBE+D3 single point with band energies (24 atoms, 60 k-points, bands at 8 k-points): 15 s on 4 vCPUs (AMD EPYC).", "s-dftd3, D3 dispersion energies at several volumes (24 atoms): 1 s on 4 vCPUs (Intel Xeon).", "Together these used 11 vCPU-minutes."]}}